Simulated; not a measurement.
{"formula": "Cr3Si", "space_group": "R-3c", "property": "the elastic constants, and the bulk, shear and Young's moduli, in a hybrid", "method": {"name": "small strains in a hybrid, starting from the crystal as relaxed in PBE0", "program": "dft", "run_in": "PBE0", "as_run": ["The DFT code strained the relaxed crystal in PBE0. Its stresses aren't corrected for its coarse k-mesh, since r²SCAN may not hold this insulator's state."], "by_quantity": ["elastic constant C₁₁, elastic constant C₁₂, elastic constant C₁₃, elastic constant C₃₃, elastic constant C₄₄, elastic constant C₆₆: PBE0; in the listed cell's axes, as a mean over any domains of the calculated R-3c structure"], "in_general": "The crystal is strained slightly along each independent direction, in the hybrid that relaxed it and its own magnetic order. Each cell's atoms are relaxed on a coarse k-mesh, and r²SCAN's change of stress on a fine one corrects for that, except in a magnetic or correlated insulator, or where a strain nearly closes r²SCAN's gap. The moduli are Hill's means at 0 K. The DFT code relaxes the crystal and each strained cell's atoms, and gives the stresses. Our own scripts combine them and fit the constants."}, "notes": ["The DFT code strained the relaxed crystal in PBE0. Its stresses aren't corrected for its coarse k-mesh, since r²SCAN may not hold this insulator's state."], "values": {"bulk_modulus_in_GPa": 98, "shear_modulus_in_GPa": 73, "Young's_modulus_in_GPa": 176}, "structure": {"cell": {"a": 6.923, "c": 8.4}, "sites": [["Cr", "18e", 0.2746, 0, 0.25], ["Si", "6b", 0, 0, 0]], "relaxed_in": "PBE0", "starting_structure": "a measured one from the Crystallography Open Database"}, "notes_on_the_results": {"notes": ["Elastic constants in GPa (atoms relaxed under strains of about 1%, x along a and y in the plane of a and b): C₁₁ = 206, C₁₂ = 59.3, C₁₃ = 25.8, C₃₃ = 251, C₄₄ = 59.7, C₁₄ = −3.8.", "A polycrystal, by Hill's mean: bulk modulus 98.2 GPa, shear modulus 73.3 GPa, Young's modulus 176 GPa, Poisson's ratio 0.20."]}, "run_times": {"this_calculation": ["PBE0 relaxation in a fixed cell for the elastic constants, 5 runs (8 atoms, 108 k-points, spin-polarised): from 4.1 min (2 steps) to 19 min (6 steps) on 16 vCPUs, summing to 63 min."]}}